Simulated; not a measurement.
{"subject": "a clean grain boundary", "material": "Rh (fcc)", "boundary": "Σ99 (771)[1-10] symmetric tilt boundary", "method": "Plane-wave PAW DFT in our DFT code, at 0 K, without vibrations or spin–orbit coupling. The cell is a periodic bicrystal of 60 atoms, with two equivalent boundaries about 12 Å apart. r²SCAN relaxed its atoms (to 0.01 eV/Å, from a shaken start in place of the program's test for saddles) and its third vector, with the other two held at r²SCAN's bulk lattice. The boundary's energy is the bicrystal's excess over the perfect crystal, on the same k-points in the plane. The work of separation is the energy to part one boundary into two faces in the same repeat, so it has no plastic work and no larger reconstruction. The faces are as the cut leaves them, and may keep part of the boundary. r²SCAN relaxed the faces on a coarser mesh, and their energy is on the bicrystal's. The values in PBEsol and RPBE are single points on r²SCAN's structures, scaled evenly to each method's own bulk volume. The bicrystal's mesh has 102 k-points, a Gaussian smearing of 0.15 eV is extrapolated to none, and the smooth cutoff's middle is 450 eV in r²SCAN, 450 eV in PBEsol and 450 eV in RPBE. The search for lower electronic states was on for these energies.", "search": "Potentials only proposed the structures. 8,565 trials, many with annealing, varied the grains' slide and the boundary's number of atoms, in repeats of up to 2 coincidence cells. Most ran on the learned potential NEP89, and the learned potential PET-MAD ranked the best. The first two searches, which were independent, ended on the same energy. r²SCAN relaxed 3 candidates, and this is the lowest that ended soundly, or the simplest within 0.003 J/m² plus 0.7% of it. The cut is the weakest that the potential found among 55 flat and wavy ones, with the two weakest compared in r²SCAN.", "lab_check": "This sort missed its lab check, of clean boundaries in metals. The median of three of our higher-energy boundaries stood for a polycrystal. The energies were measured hot, and ours are at 0 K. Works of separation are unchecked.", "our_tests": "These are of samples from all our crystals. Of 62 boundaries searched again, about three times as long and from other seeds, 4 fell by 3 to 5% in energy and no other by over 1%. In 30, grains 1.7 times as thick changed the energy by 1.3% on average (at most 6.5%), and the excess volume by 0.03 Å (10% of its mean). Relaxing 13 again, with no symmetry and the program's own tolerances and test for saddles, left 12 within 0.5%, while one grain of the other transformed. On six, VASP's r²SCAN was within 3% of our DFT code's in the work of separation, and in the energy within 4%, or 0.003 J/m² for a twin of 0.02.", "doubts": ["Some of these results are doubtful; see the notes after them."], "geometry": {"relation": "The upper grain is the lower one turned by 180° about the boundary's normal.", "disorientation_deg": 11.5, "lower_grain's_directions": {"x": "[1-10]", "y": "[1 1 -14]"}, "r²SCAN_lattice_constants_A": [3.801, 3.801, 3.801], "in_series": ["symmetric tilt about [1-10], at 168.5° (the tilt angle, which is 0° on (001))"]}, "boundary_energy_J_m2": {"r²SCAN": 1.15, "PBEsol": 1.245, "RPBE": 1.021}, "work_of_separation_J_m2": {"r²SCAN": 4.15, "PBEsol": 4.55, "RPBE": 3.3}, "agreement": "The methods agree on the sign of the boundary's energy, and span 19% of r²SCAN's value. The methods agree on the sign of the work of separation, and span 30% of r²SCAN's value.", "r²SCAN_form": {"about": "A bond joins atoms within 3.24 Å. An atom is disturbed if its nearest shells, of twelve or more atoms, lie, as a root mean square, over a tenth of the shortest bond from their places in either grain. A hole's radius is the distance from its middle to the nearest nucleus. Counts are for one boundary.", "excess_volume_A3_per_A2": 0.15, "repeat_in_coincidence_cells": 1, "repeat's_area_A2": 35.9, "the_boundary's_plane_is": "no mirror or glide plane", "disturbed_atoms_per_nm2": 47.3, "net_bonds_missing_per_nm2": 11.1, "bonds_cut_in_separation_per_nm2": 55.7, "shortest_distances_A": {"bicrystal": {"Rh–Rh": 2.44}, "bulk": {"Rh–Rh": 2.69}}, "roomiest_hole's_radius_A": {"bicrystal": 2.08, "bulk": 1.9}}, "r²SCAN_sites": {"about": "The 12 most disturbed of the boundary's unlike sites, and then the bulk's.", "columns": ["element", "height_over_the_boundary_A", "in_each_repeat", "bonds", "shortest_bond_A", "mean_bond_A", "voronoi_volume_A3", "bader_charge_e"], "rows": [["Rh", 1.3, 1, 11, 2.44, 2.74, 14.9, 0.02], ["Rh", -1.16, 1, 10, 2.5, 2.65, 14.7, 0.02], ["Rh", 0.15, 1, 12, 2.61, 2.69, 13.7, 0.04], ["Rh", -0.48, 1, 11, 2.5, 2.7, 14.6, -0.01], ["Rh", 0.2, 1, 12, 2.57, 2.72, 14.2, -0.01], ["Rh", 1.08, 1, 12, 2.61, 2.7, 13.8, -0.02], ["Rh", 2.51, 1, 12, 2.69, 2.73, 14.4, -0.01], ["Rh", -0.9, 1, 12, 2.62, 2.68, 13.6, 0.0], ["Rh", -2.12, 1, 12, 2.64, 2.68, 13.6, -0.02], ["Rh", -3.29, 1, 11, 2.57, 2.64, 13.6, -0.03], ["Rh", -2.66, 1, 11, 2.68, 2.7, 14.8, 0.0], ["Rh", 3.23, 1, 11, 2.44, 2.68, 13.8, -0.02], ["Rh", "bulk", null, 12, 2.69, 2.69, 13.7, 0.0]]}, "r²SCAN_other_forms": [{"repeat_in_coincidence_cells": 1, "boundary_energy_J_m2": 1.189, "excess_volume_A3_per_A2": 0.18}, {"repeat_in_coincidence_cells": 1, "boundary_energy_J_m2": 1.212, "excess_volume_A3_per_A2": 0.16}], "r²SCAN_structure": {"about": "The relaxed bicrystal, in Cartesian Å. One boundary lies at z = 11.61, and the other at about 0.", "cell": [[2.687, 0.0, 0.0], [-1.344, 13.37, 0.0], [0.0, 0.0, 23.217]], "atoms": ["Rh 0.67 0.71 0.15", "Rh 0.67 9.59 0.20", "Rh 0.67 6.84 0.90", "Rh 0.67 3.15 1.08", "Rh 0.67 12.16 1.30", "Rh -0.67 8.70 2.20", "Rh 2.02 5.04 2.35", "Rh 2.02 1.24 2.51", "Rh 0.67 10.66 3.23", "Rh 0.67 6.94 3.62", "Rh 0.67 3.22 3.79", "Rh -0.67 12.83 4.04", "Rh -0.67 8.96 4.79", "Rh 2.02 5.17 5.05", "Rh 2.02 1.45 5.27", "Rh 0.67 11.04 5.76", "Rh 0.67 7.20 6.28", "Rh 0.67 3.42 6.51", "Rh -0.67 13.08 6.79", "Rh -0.67 9.24 7.42", "Rh 2.02 5.43 7.73", "Rh 2.02 1.68 7.99", "Rh 0.67 11.31 8.32", "Rh 0.67 7.50 8.95", "Rh 0.67 3.64 9.19", "Rh -0.67 13.26 9.49", "Rh 2.02 5.67 10.37", "Rh -0.67 10.73 10.45", "Rh 2.02 1.81 10.71", "Rh -0.67 8.32 11.13", "Rh 0.67 12.66 11.76", "Rh 0.67 3.78 11.81", "Rh 0.67 6.53 12.51", "Rh 0.67 10.22 12.69", "Rh 0.67 1.21 12.91", "Rh 2.02 4.67 13.81", "Rh -0.67 8.33 13.95", "Rh -0.67 12.13 14.11", "Rh 0.67 2.71 14.84", "Rh 0.67 6.43 15.23", "Rh 0.67 10.15 15.40", "Rh 2.02 0.54 15.65", "Rh 2.02 4.41 16.39", "Rh -0.67 8.20 16.66", "Rh -0.67 11.92 16.88", "Rh 0.67 2.33 17.37", "Rh 0.67 6.17 17.89", "Rh 0.67 9.95 18.12", "Rh 2.02 0.29 18.40", "Rh 2.02 4.13 19.03", "Rh -0.67 7.94 19.34", "Rh -0.67 11.69 19.59", "Rh 0.67 2.06 19.93", "Rh 0.67 5.87 20.56", "Rh 0.67 9.73 20.80", "Rh 2.02 0.11 21.10", "Rh -0.67 7.70 21.98", "Rh 2.02 2.64 22.05", "Rh -0.67 11.56 22.32", "Rh 2.02 5.05 22.74"]}, "notes_on_the_results": {"doubts": ["Few or none of the search's random starts led straight to this form, so a lower one may well exist.", "The grains are distorted even in their middles (an atom's neighbours lie up to 0.14 Å from their places), so the two boundaries interact. ", "Its other forms may differ from it only in their grains' thickness.", "In r²SCAN the cleaved cell is spin-polarised."]}, "run_times": ["search for the boundary's low forms, on the learned potential NEP89 (in LAMMPS) and the learned potential PET-MAD, 4 runs: 801 to 1,016 s each on 16 vCPUs (AMD EPYC, Intel Xeon).", "r²SCAN relaxation of the bulk, in our DFT code (1 atoms): 15 s on 16 vCPUs (AMD EPYC).", "r²SCAN relaxation of one form of the boundary, with single points of it and of the perfect crystal, in our DFT code, 3 runs (60 to 68 atoms): 156 to 258 s each on 16 vCPUs (AMD EPYC).", "r²SCAN single points of the bicrystal and the perfect crystal, in our DFT code, 3 runs (60 to 68 atoms): 933 to 1,245 s each on 16 vCPUs (AMD EPYC).", "search for the weakest cut, on the learned potential PET-MAD (60 atoms): 65 s on 16 vCPUs (AMD EPYC).", "r²SCAN relaxation and single point of the cleaved cell, in our DFT code, 2 runs (60 atoms): 7,933 to 8,532 s each on 16 vCPUs (AMD EPYC).", "PBEsol relaxation of the bulk, in our DFT code (1 atoms): 12 s on 16 vCPUs (AMD EPYC).", "PBEsol single points of the bicrystal and the perfect crystal, in our DFT code (60 atoms): 344 s on 16 vCPUs (AMD EPYC).", "PBEsol single point of the cleaved cell, in our DFT code (60 atoms): 387 s on 16 vCPUs (AMD EPYC).", "RPBE relaxation of the bulk, in our DFT code (1 atoms): 13 s on 16 vCPUs (AMD EPYC).", "RPBE single points of the bicrystal and the perfect crystal, in our DFT code (60 atoms): 477 s on 16 vCPUs (AMD EPYC).", "RPBE single point of the cleaved cell, in our DFT code (60 atoms): 682 s on 16 vCPUs (AMD EPYC)."]}